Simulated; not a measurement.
{"formula": "La3CuAl3", "space_group": "C2/m", "property": "optical response and colour of a metal", "method": {"name": "r²SCAN", "program": "dft", "known_error": "In our tests on 21 metals, its reflectance near 633 nm missed the measured one by 4 percentage points in the median, but by 19 to 28 in copper, TiN and AuAl₂, and in an earlier test by 38 in VN."}, "notes": ["The spectrum is that of independent particles, without local fields or spin–orbit coupling. The free electrons' damping isn't calculated, but taken as 0.1 eV. The transitions between bands are smeared by 0.1 eV, and their lifetimes, which would smooth peaks and dips, are left out.", "A reflectance is a flat surface's at normal incidence, and the colour is that of its mirror reflection in daylight. They and ε are means over polarisations. The film is free-standing and has that mean ε, and the sunlight is AM1.5G. The sphere is far smaller than the wavelength, and a value for a range is a mean over photon energy.", "r²SCAN misplaces the f levels of La, so the transitions from or to them are unreliable.", "The lowest plasmon is taken as the first energy at which ε₁ rises through zero with an ε₂ under 2, or under 5 if that zero is sharp. The strongest peak of energy loss can lie far higher. Over 8 eV ε₁ often grazes zero, so the plasmon can be many eV wide, and another zero could have counted. Its energy hasn't been tested against measurement."], "values": {"unscreened_plasma_energy_of_free_electrons_eV": 2.49, "least_unscreened_plasma_energy_over_polarisations_eV": 2.11, "polarisation_of_plasmon_and_onset": "in the direction in which the crystal conducts best", "lowest_plasmon_eV": 12.14, "interband_onset_eV": null, "reflectance_percent": {"450 nm": 60, "550 nm": 61, "633 nm": 59, "650 nm": 59}, "permittivity_at_633_nm": {"ε1": -2.8, "ε2": 25}, "interband_ε2": {"0.5 eV": 75, "0.75 eV": 49, "1 eV": 35, "1.25 eV": 30, "1.5 eV": 29, "2 eV": 24, "3 eV": 12, "5 eV": 6.7}, "plasmonic_quality_−ε1/ε2_at_633_nm": 0.11, "colour_CIELAB": {"L*": 82, "a*": -1, "b*": 0, "C*": 1}, "sunlight_absorbed_by_an_opaque_piece_percent": 39, "daylight_through_a_10_nm_film_percent": 20, "width_of_hyperbolic_range_eV": 0.0, "absorption_of_a_small_sphere_in_water_um2_per_um3": {"400 to 700 nm": 15, "700 to 1350 nm": 4.6}, "mean_interband_ε2_from_800_to_2500_nm": 40}, "structure": {"cell": {"a": 10.819, "b": 4.751, "c": 13.74, "beta": 101}, "sites": [["La", "4i", 0.0112, 0, 0.2542], ["La", "4i", 0.1777, 0, 0.5551], ["La", "4i", 0.3612, 0, 0.8682], ["Cu", "4i", 0.3326, 0, 0.0947], ["Al", "4i", 0.1146, 0, 0.9726], ["Al", "4i", 0.3111, 0, 0.2742], ["Al", "4i", 0.4832, 0, 0.5921]], "relaxed_in": "r²SCAN", "starting_structure": "a calculated one from the Alexandria database"}, "ground_state": {"method": "r²SCAN", "program": "dft", "energy_above_hull_meV_per_atom": 57, "magnetic_order": "none"}, "notes_on_the_results": {"notes": ["The free electrons' plasma energy is 2.49 eV (2.8 at 17° from a, 2.5 at 28° from c and 2.1 along b). The plasmon is given for light polarised in the direction in which the crystal conducts best. With the transitions between bands, the lowest plasmon lies at 12.14 eV, where that polarisation's ε₁ rises through zero and ε₂, with the free electrons' part, is 0.31.", "For light polarised in the direction in which the crystal conducts best, the ε₂ of the transitions between bands is already over 1 at 0.3 eV, the lowest energy that is looked at, so no onset is given. A clear window, in which it stays under 1 just above the plasmon, is looked for only where the plasmon lies under 5 eV.", "At 633 nm, by axis, ε is −6.9 + 26i at 22° from a, −4.6 + 20i at 33° from c and 3.2 + 27i along b. Depending on the polarisation, the reflectance runs from 57 to 63%, a contrast of 6 points.", "The absorption of a small sphere of it in water has no strong, clear peak between 0.5 and 5 eV, but rises to 75 μm² per μm³ by 5 eV. The sphere's plasmon needs ε₁ near −3.5 and a small ε₂.", "From 0.67 eV to 2.08 eV, ε₁ is negative for one polarisation and positive for another, and that is the widest of several such stretches. But to count as hyperbolic it has to be larger in size than ε₂ in both, and no such range is 0.05 eV wide. Within that stretch it comes nearest at 0.97 eV, where ε is −14 + 43i at 37° from c and 8.7 + 26i along b."]}, "run_times": {"this_property": ["r²SCAN single point with independent-particle optics (14 atoms, 200 k-points, 100-point k-mesh for the optics, 231 bands, k·p interpolation between the k-points): 74 s on 16 vCPUs (AMD EPYC)."]}}